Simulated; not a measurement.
{"material": "monolayer HfSe₂ on Ti(11-20)", "family": "contacts to monolayer semiconductors", "design": {"channel": "HfSe2", "contact": "Ti", "face": "(11-20)"}, "system": "monolayer HfSe₂ on Ti(11-20)", "channel": "HfSe₂", "contact": "Ti", "contact_structure": "hcp", "contact_face": "(11-20)", "method": "One unstrained sheet on a slab of the contact, relaxed in r²SCAN+rVV10 by our DFT code, with 0.1 eV of Gaussian smearing, from a structure that the learned potential PET-MAD had chosen and relaxed. The free sheet's HSE06 band edges, with spin–orbit shifts from r²SCAN in VASP, are placed by the electrostatic potential at the sheet's innermost atoms. The values are the cells' weighted mean.", "check_against_measurements": {"summary": "Against published spectra of 18 monolayers on clean conductors (such as those of Bruix et al.), hole barriers were 0.20 eV off (root mean square, and 0.64 at worst), and the change from one channel to another 0.13 eV off, while three monolayer transistors' electron barriers (Xing et al. and Liu et al.) were 0.16 to 0.63 eV under the calculated ones. The change from one contact to another is much less sure: in those spectra it was 0.23 eV off, no better than predicting no change (0.20), and in devices, mostly of thicker flakes that were calculated as one sheet, it was 0.34 eV off against 0.42, a gain that rests on one laboratory's series, with only 5 of 14 large calculated changes measured at half their size or more. One more measured contact gave no result, as its relaxation didn't settle. A later comparison, with one spectrum each of MoSSe, WSSe, PtTe₂, phosphorene, arsenene and PbI₂ (such as that of Sakano et al.), was worse: their hole barriers were 0.38 eV off (0.73 for phosphorene), and a change of channel 0.41 eV, against 0.73 for predicting none. Beyond those, only the dichalcogenides of Mo and W, PtSe₂, InSe and GaSe were compared. The other properties, the metallic compounds and most of the other contacts weren't.", "properties": {"electron barrier": {"bar": "missed, with an error of 0.23 eV in a change of contact in spectra, against 0.20 for predicting no change, though it met the bar in devices and, over all the spectra, for a change of channel", "least_change_taken_as_resolved": "0.45 eV"}, "hole barrier": {"bar": "missed, with an error of 0.23 eV in a change of contact in spectra, against 0.20 for predicting no change, though it met the bar in devices and, over all the spectra, for a change of channel", "least_change_taken_as_resolved": "0.45 eV"}}, "failed": {"a barrier's change between two contacts, against spectra": "an error in a change of 0.23 eV, against a bar of 0.40 and 0.20 for predicting no change, though it beat that against devices"}}, "limits": "This is an ideal, clean and static contact to an undoped sheet, unlike a metal that is evaporated straight onto one. The free sheet's edges are moved rigidly, which leaves out the contact's screening of the gap and the mixing of their states. Barriers read from transistors can be far lower. Only pure Fe, Co and Ni have spin, and no charge density wave is looked for, though a contact's free top layer can relax into one. The sheet can shift one thin slab's work function by up to about 0.3 eV.", "caution": "Some of these results are doubtful; see the notes after them.", "definitions": "The electron barrier is the sheet's conduction edge less the Fermi level, and the hole barrier the Fermi level less its valence edge. The spacing is between the two facing planes of atoms. The work of separation parts the two without letting either relax.", "free_sheet": {"structure": "1T", "lattice_A": [3.754, 3.754], "ionisation_energy_eV": 5.908, "electron_affinity_eV": 4.772}, "values": {"electron_barrier_eV": 0.391, "hole_barrier_eV": 0.745, "work_function_of_slab_underside_eV": 3.254, "vacuum_level_change_on_adding_sheet_eV": 1.549, "rigid_work_of_separation_J_per_m2": 2.712, "spacing_between_outer_planes_A": 1.708}, "cells": [{"contact_thickness": "6 planes", "contact_strains": [0.0146, -0.0382], "area_A2": 183.11, "weight": 0.5, "values": {"electron_barrier_eV": 0.439, "hole_barrier_eV": 0.697, "work_function_of_slab_underside_eV": 3.251, "vacuum_level_change_on_adding_sheet_eV": 1.53, "rigid_work_of_separation_J_per_m2": 3.09, "spacing_between_outer_planes_A": 1.534}, "largest_force_eV_per_A": 0.011, "structure_from_learned_potential": {"cell_A": [[-13.141, -3.251, 0.0], [3.754, -13.006, 0.0], [0.0, 0.0, 26.533]], "symbols": ["Hf", "Se", "Se", "Hf", "Se", "Se", "Hf", "Se", "Se", "Hf", "Se", "Se", "Hf", "Se", "Se", "Hf", "Se", "Se", "Hf", "Se", "Se", "Hf", "Se", "Se", "Hf", "Se", "Se", "Hf", "Se", "Se", "Hf", "Se", "Se", "Hf", "Se", "Se", "Hf", "Se", "Se", "Hf", "Se", "Se", "Hf", "Se", "Se", "Ti", "Ti", "Ti", "Ti", "Ti", "Ti", "Ti", "Ti", "Ti", "Ti", "Ti", "Ti", "Ti", "Ti", "Ti", "Ti", "Ti", "Ti", "Ti", "Ti", "Ti", "Ti", "Ti", "Ti", "Ti", "Ti", "Ti", "Ti", "Ti", "Ti", "Ti", "Ti", "Ti", "Ti", "Ti", "Ti", "Ti", "Ti", "Ti", "Ti", "Ti", "Ti", "Ti", "Ti", "Ti", "Ti", "Ti", "Ti", "Ti", "Ti", "Ti", "Ti", "Ti", "Ti", "Ti", "Ti", "Ti", "Ti", "Ti", "Ti", "Ti", "Ti", "Ti", "Ti", "Ti", "Ti", "Ti", "Ti", "Ti", "Ti", "Ti", "Ti", "Ti", "Ti", "Ti", "Ti", "Ti", "Ti", "Ti", "Ti", "Ti", "Ti", "Ti", "Ti", "Ti", "Ti", "Ti", "Ti", "Ti", "Ti", "Ti", "Ti", "Ti", "Ti", "Ti", "Ti"], "positions_A": [[-19.011, -16.115, 18.088], [-19.042, -13.892, 19.533], [-17.152, -15.128, 16.378], [-21.024, -12.764, 18.101], [-20.818, -10.526, 19.413], [-19.168, -11.951, 16.405], [-22.749, -9.503, 17.891], [-22.606, -7.329, 19.332], [-20.919, -8.534, 16.229], [-15.161, -16.446, 17.63], [-15.278, -14.145, 19.327], [-13.406, -15.005, 16.217], [-17.109, -12.909, 17.944], [-17.022, -10.648, 19.201], [-15.323, -12.054, 16.042], [-18.89, -9.566, 17.681], [-18.762, -7.432, 19.132], [-17.176, -8.928, 15.686], [-20.557, -6.285, 17.631], [-20.779, -4.258, 19.359], [-18.691, -5.46, 15.655], [-11.48, -16.234, 17.659], [-11.615, -14.09, 19.395], [-9.542, -14.809, 16.392], [-13.474, -12.935, 17.881], [-13.493, -10.674, 19.221], [-11.596, -11.782, 16.221], [-15.206, -9.574, 17.456], [-15.186, -7.485, 19.043], [-13.336, -8.557, 15.691], [-16.929, -6.494, 17.369], [-17.011, -4.415, 19.115], [-14.933, -5.049, 15.681], [-9.775, -12.797, 18.09], [-9.84, -10.576, 19.486], [-7.865, -11.705, 16.492], [-11.697, -9.501, 17.732], [-11.583, -7.362, 19.227], [-9.673, -8.45, 16.224], [-13.383, -6.428, 17.459], [-13.373, -4.309, 19.19], [-11.294, -5.093, 16.048], [-11.445, -3.117, 17.94], [-11.568, -0.944, 19.524], [-9.55, -1.962, 16.378], [-0.308, 0.098, 14.292], [-7.625, -1.015, 14.904], [-2.374, -4.048, 14.635], [1.843, -6.482, 14.417], [-9.364, -6.289, 14.504], [-4.934, -7.92, 14.295], [-0.161, -9.871, 14.5], [-7.227, -12.091, 14.086], [0.34, -3.003, 14.326], [-6.081, -4.585, 14.565], [-1.916, -6.916, 14.324], [3.009, -9.752, 14.524], [-7.879, -9.123, 14.537], [-4.561, -11.003, 14.102], [0.001, -13.57, 14.554], [-6.834, -14.948, 14.106], [1.539, -11.74, 12.823], [-4.95, -13.405, 12.673], [-4.667, -2.725, 12.951], [-0.328, -5.227, 12.874], [-11.096, -4.474, 12.934], [-6.9, -6.842, 12.836], [-2.615, -9.287, 12.946], [-9.197, -10.943, 12.728], [-1.892, -1.723, 12.849], [-8.403, -3.371, 12.913], [-4.153, -5.634, 12.851], [0.051, -8.042, 12.637], [-10.841, -7.403, 12.643], [-6.513, -9.705, 12.579], [-2.229, -12.178, 12.91], [-8.928, -13.889, 12.576], [-0.469, -10.567, 11.359], [-7.04, -12.193, 11.359], [-2.816, -14.632, 11.359], [-2.346, -4.064, 11.359], [3.754, -13.006, 11.359], [-8.917, -5.69, 11.359], [-4.693, -8.129, 11.359], [1.877, -6.503, 11.359], [-0.235, -13.412, 11.359], [-6.805, -15.038, 11.359], [-6.336, -4.471, 11.359], [-2.112, -6.909, 11.359], [0.235, -2.845, 11.359], [-8.682, -8.535, 11.359], [-4.458, -10.974, 11.359], [2.112, -9.348, 11.359], [-2.581, -9.348, 9.828], [-9.152, -10.974, 9.828], [-4.928, -13.412, 9.828], [-4.458, -2.845, 9.828], [1.643, -11.787, 9.828], [-11.029, -4.471, 9.828], [-6.805, -6.909, 9.828], [-0.235, -5.284, 9.828], [-2.346, -12.193, 9.828], [-8.917, -13.819, 9.828], [-8.448, -3.252, 9.828], [-4.224, -5.69, 9.828], [-1.877, -1.626, 9.828], [-10.794, -7.316, 9.828], [-6.57, -9.754, 9.828], [0.0, -8.129, 9.828], [-4.693, -8.129, 8.356], [1.877, -6.503, 8.356], [-7.04, -12.193, 8.356], [-2.816, -14.632, 8.356], [-0.469, -10.567, 8.356], [3.754, -13.006, 8.356], [-8.917, -5.69, 8.356], [-2.346, -4.064, 8.356], [-4.458, -10.974, 8.356], [2.112, -9.348, 8.356], [-6.805, -15.038, 8.356], [-6.336, -4.471, 8.356], [-0.235, -13.412, 8.356], [0.235, -2.845, 8.356], [-8.682, -8.535, 8.356], [-2.112, -6.909, 8.356], [-6.805, -6.909, 7.0], [-0.235, -5.284, 7.0], [-9.152, -10.974, 7.0], [-4.928, -13.412, 7.0], [-2.581, -9.348, 7.0], [1.643, -11.787, 7.0], [-11.029, -4.471, 7.0], [-4.458, -2.845, 7.0], [-6.57, -9.754, 7.0], [0.0, -8.129, 7.0], [-8.917, -13.819, 7.0], [-8.448, -3.252, 7.0], [-2.346, -12.193, 7.0], [-1.877, -1.626, 7.0], [-10.794, -7.316, 7.0], [-4.224, -5.69, 7.0]]}, "structure_after_dft": {"cell_A": [[-13.141, -3.251, 0.0], [3.754, -13.006, 0.0], [0.0, 0.0, 26.533]], "symbols": ["Hf", "Se", "Se", "Hf", "Se", "Se", "Hf", "Se", "Se", "Hf", "Se", "Se", "Hf", "Se", "Se", "Hf", "Se", "Se", "Hf", "Se", "Se", "Hf", "Se", "Se", "Hf", "Se", "Se", "Hf", "Se", "Se", "Hf", "Se", "Se", "Hf", "Se", "Se", "Hf", "Se", "Se", "Hf", "Se", "Se", "Hf", "Se", "Se", "Ti", "Ti", "Ti", "Ti", "Ti", "Ti", "Ti", "Ti", "Ti", "Ti", "Ti", "Ti", "Ti", "Ti", "Ti", "Ti", "Ti", "Ti", "Ti", "Ti", "Ti", "Ti", "Ti", "Ti", "Ti", "Ti", "Ti", "Ti", "Ti", "Ti", "Ti", "Ti", "Ti", "Ti", "Ti", "Ti", "Ti", "Ti", "Ti", "Ti", "Ti", "Ti", "Ti", "Ti", "Ti", "Ti", "Ti", "Ti", "Ti", "Ti", "Ti", "Ti", "Ti", "Ti", "Ti", "Ti", "Ti", "Ti", "Ti", "Ti", "Ti", "Ti", "Ti", "Ti", "Ti", "Ti", "Ti", "Ti", "Ti", "Ti", "Ti", "Ti", "Ti", "Ti", "Ti", "Ti", "Ti", "Ti", "Ti", "Ti", "Ti", "Ti", "Ti", "Ti", "Ti", "Ti", "Ti", "Ti", "Ti", "Ti", "Ti", "Ti", "Ti", "Ti", "Ti", "Ti"], "positions_A": [[-19.106, -16.047, 18.328], [-19.17, -13.723, 19.508], [-17.54, -15.17, 16.388], [-21.139, -12.658, 18.08], [-21.041, -10.354, 19.297], [-19.438, -11.793, 16.326], [-22.89, -9.276, 17.668], [-22.673, -7.149, 19.125], [-20.982, -8.474, 16.034], [-15.271, -16.317, 17.31], [-15.482, -14.04, 19.081], [-13.364, -14.902, 16.045], [-17.316, -12.836, 17.667], [-17.185, -10.594, 18.996], [-15.755, -12.463, 15.506], [-19.103, -9.456, 17.631], [-18.915, -7.283, 18.973], [-17.164, -9.191, 15.58], [-20.637, -6.129, 17.322], [-20.78, -4.199, 19.24], [-18.503, -5.627, 15.49], [-11.614, -16.207, 17.605], [-11.921, -13.883, 19.241], [-9.762, -14.655, 16.383], [-13.787, -12.783, 17.597], [-13.705, -10.613, 19.095], [-11.693, -11.611, 16.205], [-15.336, -9.198, 17.584], [-15.391, -7.295, 19.307], [-13.556, -8.382, 15.655], [-16.97, -6.065, 17.595], [-17.259, -4.035, 19.168], [-14.818, -4.952, 15.566], [-9.938, -12.728, 18.124], [-10.047, -10.416, 19.365], [-8.015, -11.6, 16.444], [-11.954, -9.303, 17.684], [-11.68, -7.134, 19.084], [-9.851, -8.349, 16.184], [-13.728, -6.364, 17.544], [-13.44, -4.151, 19.096], [-11.282, -4.643, 15.648], [-11.571, -2.978, 17.771], [-11.754, -0.87, 19.543], [-9.712, -1.627, 16.4], [-0.136, 0.172, 14.375], [-7.578, -1.02, 14.825], [-2.759, -3.864, 14.754], [1.72, -6.39, 14.471], [-9.556, -6.306, 14.488], [-4.874, -8.167, 14.328], [-0.166, -9.622, 14.493], [-7.154, -12.147, 14.128], [0.396, -3.043, 14.418], [-6.043, -4.634, 14.427], [-1.734, -7.057, 14.575], [3.102, -9.456, 14.662], [-8.126, -9.35, 14.644], [-4.387, -11.032, 14.082], [-0.048, -13.61, 14.549], [-6.717, -15.064, 14.088], [1.584, -11.699, 12.848], [-4.95, -13.404, 12.639], [-4.655, -2.719, 12.884], [-0.532, -5.157, 12.932], [-11.12, -4.456, 12.856], [-6.879, -6.899, 12.809], [-2.605, -9.289, 12.82], [-9.195, -10.958, 12.702], [-1.78, -1.722, 12.887], [-8.393, -3.353, 12.85], [-4.016, -5.768, 12.894], [0.087, -7.97, 12.65], [-10.881, -7.441, 12.644], [-6.52, -9.801, 12.671], [-2.244, -12.22, 12.838], [-8.862, -13.863, 12.676], [-0.469, -10.567, 11.327], [-7.04, -12.193, 11.327], [-2.816, -14.632, 11.327], [-2.346, -4.064, 11.327], [3.754, -13.006, 11.327], [-8.917, -5.69, 11.327], [-4.693, -8.129, 11.327], [1.877, -6.503, 11.327], [-0.235, -13.412, 11.327], [-6.805, -15.038, 11.327], [-6.336, -4.471, 11.327], [-2.112, -6.909, 11.327], [0.235, -2.845, 11.327], [-8.682, -8.535, 11.327], [-4.458, -10.974, 11.327], [2.112, -9.348, 11.327], [-2.581, -9.348, 9.877], [-9.152, -10.974, 9.877], [-4.928, -13.412, 9.877], [-4.458, -2.845, 9.877], [1.643, -11.787, 9.877], [-11.029, -4.471, 9.877], [-6.805, -6.909, 9.877], [-0.235, -5.284, 9.877], [-2.346, -12.193, 9.877], [-8.917, -13.819, 9.877], [-8.448, -3.252, 9.877], [-4.224, -5.69, 9.877], [-1.877, -1.626, 9.877], [-10.794, -7.316, 9.877], [-6.57, -9.754, 9.877], [0.0, -8.129, 9.877], [-4.693, -8.129, 8.43], [1.877, -6.503, 8.43], [-7.04, -12.193, 8.43], [-2.816, -14.632, 8.43], [-0.469, -10.567, 8.43], [3.754, -13.006, 8.43], [-8.917, -5.69, 8.43], [-2.346, -4.064, 8.43], [-4.458, -10.974, 8.43], [2.112, -9.348, 8.43], [-6.805, -15.038, 8.43], [-6.336, -4.471, 8.43], [-0.235, -13.412, 8.43], [0.235, -2.845, 8.43], [-8.682, -8.535, 8.43], [-2.112, -6.909, 8.43], [-6.805, -6.909, 7.066], [-0.235, -5.284, 7.066], [-9.152, -10.974, 7.066], [-4.928, -13.412, 7.066], [-2.581, -9.348, 7.066], [1.643, -11.787, 7.066], [-11.029, -4.471, 7.066], [-4.458, -2.845, 7.066], [-6.57, -9.754, 7.066], [0.0, -8.129, 7.066], [-8.917, -13.819, 7.066], [-8.448, -3.252, 7.066], [-2.346, -12.193, 7.066], [-1.877, -1.626, 7.066], [-10.794, -7.316, 7.066], [-4.224, -5.69, 7.066]]}}, {"contact_thickness": "7 planes", "contact_strains": [0.0146, -0.0382], "area_A2": 183.11, "weight": 0.5, "values": {"electron_barrier_eV": 0.343, "hole_barrier_eV": 0.794, "work_function_of_slab_underside_eV": 3.258, "vacuum_level_change_on_adding_sheet_eV": 1.568, "rigid_work_of_separation_J_per_m2": 2.335, "spacing_between_outer_planes_A": 1.883}, "largest_force_eV_per_A": 0.034, "structure_from_learned_potential": {"cell_A": [[-13.141, -3.251, 0.0], [3.754, -13.006, 0.0], [0.0, 0.0, 28.143]], "symbols": ["Hf", "Se", "Se", "Hf", "Se", "Se", "Hf", "Se", "Se", "Hf", "Se", "Se", "Hf", "Se", "Se", "Hf", "Se", "Se", "Hf", "Se", "Se", "Hf", "Se", "Se", "Hf", "Se", "Se", "Hf", "Se", "Se", "Hf", "Se", "Se", "Hf", "Se", "Se", "Hf", "Se", "Se", "Hf", "Se", "Se", "Hf", "Se", "Se", "Ti", "Ti", "Ti", "Ti", "Ti", "Ti", "Ti", "Ti", "Ti", "Ti", "Ti", "Ti", "Ti", "Ti", "Ti", "Ti", "Ti", "Ti", "Ti", "Ti", "Ti", "Ti", "Ti", "Ti", "Ti", "Ti", "Ti", "Ti", "Ti", "Ti", "Ti", "Ti", "Ti", "Ti", "Ti", "Ti", "Ti", "Ti", "Ti", "Ti", "Ti", "Ti", "Ti", "Ti", "Ti", "Ti", "Ti", "Ti", "Ti", "Ti", "Ti", "Ti", "Ti", "Ti", "Ti", "Ti", "Ti", "Ti", "Ti", "Ti", "Ti", "Ti", "Ti", "Ti", "Ti", "Ti", "Ti", "Ti", "Ti", "Ti", "Ti", "Ti", "Ti", "Ti", "Ti", "Ti", "Ti", "Ti", "Ti", "Ti", "Ti", "Ti", "Ti", "Ti", "Ti", "Ti", "Ti", "Ti", "Ti", "Ti", "Ti", "Ti", "Ti", "Ti", "Ti", "Ti", "Ti", "Ti", "Ti", "Ti", "Ti", "Ti", "Ti", "Ti", "Ti", "Ti", "Ti", "Ti", "Ti", "Ti", "Ti", "Ti"], "positions_A": [[-16.911, -22.734, 19.67], [-16.957, -20.516, 21.143], [-15.087, -21.705, 17.928], [-18.94, -19.404, 19.726], [-18.758, -17.15, 21.027], [-17.12, -18.557, 17.961], [-20.721, -16.113, 19.562], [-20.586, -13.92, 20.956], [-18.898, -15.172, 17.858], [-13.099, -22.959, 19.265], [-13.237, -20.711, 20.956], [-11.309, -21.545, 17.853], [-15.091, -19.49, 19.536], [-14.998, -17.242, 20.826], [-13.214, -18.596, 17.752], [-16.848, -16.192, 19.277], [-16.729, -14.031, 20.722], [-15.205, -15.503, 17.245], [-18.571, -12.917, 19.274], [-18.693, -10.862, 20.969], [-16.77, -11.987, 17.336], [-9.395, -22.809, 19.259], [-9.524, -20.682, 21.024], [-7.486, -21.39, 17.942], [-11.401, -19.5, 19.565], [-11.494, -17.232, 20.889], [-9.481, -18.309, 17.97], [-13.233, -16.139, 19.075], [-13.185, -14.042, 20.64], [-11.403, -15.087, 17.301], [-14.918, -13.041, 18.949], [-14.964, -10.978, 20.715], [-12.943, -11.593, 17.246], [-7.66, -19.408, 19.718], [-7.776, -17.178, 21.126], [-5.729, -18.349, 18.165], [-9.677, -16.077, 19.424], [-9.581, -13.924, 20.89], [-7.647, -15.126, 17.969], [-11.385, -12.962, 19.074], [-11.323, -10.88, 20.818], [-9.262, -11.751, 17.734], [-9.425, -9.679, 19.522], [-9.466, -7.551, 21.14], [-7.503, -8.57, 17.927], [-0.034, 0.04, 16.058], [-6.833, -1.463, 15.749], [-2.387, -3.721, 15.83], [1.609, -6.381, 15.76], [-9.122, -5.572, 15.644], [-5.622, -7.582, 16.346], [-0.462, -10.567, 16.182], [-7.34, -12.342, 15.834], [0.407, -3.004, 15.669], [-6.335, -4.553, 15.643], [-1.859, -7.12, 16.156], [2.333, -9.504, 15.911], [-8.606, -8.5, 15.648], [-4.146, -11.077, 16.148], [0.004, -13.525, 15.906], [-6.543, -15.128, 15.681], [1.534, -11.724, 14.438], [-4.925, -13.258, 14.261], [-4.513, -2.806, 14.312], [-0.364, -5.361, 14.264], [-11.151, -4.402, 14.26], [-6.86, -6.878, 14.192], [-2.776, -9.238, 14.431], [-9.211, -10.952, 14.316], [-1.76, -1.563, 14.23], [-8.437, -3.222, 14.145], [-4.092, -5.721, 14.393], [0.036, -8.274, 14.395], [-10.813, -7.34, 14.16], [-6.477, -9.861, 14.392], [-2.21, -12.149, 14.391], [-8.907, -13.953, 14.232], [-0.469, -10.567, 12.825], [-7.04, -12.193, 12.825], [-2.816, -14.632, 12.825], [-2.346, -4.064, 12.825], [3.754, -13.006, 12.825], [-8.917, -5.69, 12.825], [-4.693, -8.129, 12.825], [1.877, -6.503, 12.825], [-0.235, -13.412, 12.825], [-6.805, -15.038, 12.825], [-6.336, -4.471, 12.825], [-2.112, -6.909, 12.825], [0.235, -2.845, 12.825], [-8.682, -8.535, 12.825], [-4.458, -10.974, 12.825], [2.112, -9.348, 12.825], [-2.581, -9.348, 11.355], [-9.152, -10.974, 11.355], [-4.928, -13.412, 11.355], [-4.458, -2.845, 11.355], [1.643, -11.787, 11.355], [-11.029, -4.471, 11.355], [-6.805, -6.909, 11.355], [-0.235, -5.284, 11.355], [-2.346, -12.193, 11.355], [-8.917, -13.819, 11.355], [-8.448, -3.252, 11.355], [-4.224, -5.69, 11.355], [-1.877, -1.626, 11.355], [-10.794, -7.316, 11.355], [-6.57, -9.754, 11.355], [0.0, -8.129, 11.355], [-4.693, -8.129, 9.824], [1.877, -6.503, 9.824], [-7.04, -12.193, 9.824], [-2.816, -14.632, 9.824], [-0.469, -10.567, 9.824], [3.754, -13.006, 9.824], [-8.917, -5.69, 9.824], [-2.346, -4.064, 9.824], [-4.458, -10.974, 9.824], [2.112, -9.348, 9.824], [-6.805, -15.038, 9.824], [-6.336, -4.471, 9.824], [-0.235, -13.412, 9.824], [0.235, -2.845, 9.824], [-8.682, -8.535, 9.824], [-2.112, -6.909, 9.824], [-6.805, -6.909, 8.354], [-0.235, -5.284, 8.354], [-9.152, -10.974, 8.354], [-4.928, -13.412, 8.354], [-2.581, -9.348, 8.354], [1.643, -11.787, 8.354], [-11.029, -4.471, 8.354], [-4.458, -2.845, 8.354], [-6.57, -9.754, 8.354], [0.0, -8.129, 8.354], [-8.917, -13.819, 8.354], [-8.448, -3.252, 8.354], [-2.346, -12.193, 8.354], [-1.877, -1.626, 8.354], [-10.794, -7.316, 8.354], [-4.224, -5.69, 8.354], [-8.917, -5.69, 7.0], [-2.346, -4.064, 7.0], [1.877, -6.503, 7.0], [-7.04, -12.193, 7.0], [-4.693, -8.129, 7.0], [-0.469, -10.567, 7.0], [3.754, -13.006, 7.0], [-2.816, -14.632, 7.0], [-8.682, -8.535, 7.0], [-2.112, -6.909, 7.0], [2.112, -9.348, 7.0], [-6.805, -15.038, 7.0], [-4.458, -10.974, 7.0], [-0.235, -13.412, 7.0], [0.235, -2.845, 7.0], [-6.336, -4.471, 7.0]]}, "structure_after_dft": {"cell_A": [[-13.141, -3.251, 0.0], [3.754, -13.006, 0.0], [0.0, 0.0, 28.143]], "symbols": ["Hf", "Se", "Se", "Hf", "Se", "Se", "Hf", "Se", "Se", "Hf", "Se", "Se", "Hf", "Se", "Se", "Hf", "Se", "Se", "Hf", "Se", "Se", "Hf", "Se", "Se", "Hf", "Se", "Se", "Hf", "Se", "Se", "Hf", "Se", "Se", "Hf", "Se", "Se", "Hf", "Se", "Se", "Hf", "Se", "Se", "Hf", "Se", "Se", "Ti", "Ti", "Ti", "Ti", "Ti", "Ti", "Ti", "Ti", "Ti", "Ti", "Ti", "Ti", "Ti", "Ti", "Ti", "Ti", "Ti", "Ti", "Ti", "Ti", "Ti", "Ti", "Ti", "Ti", "Ti", "Ti", "Ti", "Ti", "Ti", "Ti", "Ti", "Ti", "Ti", "Ti", "Ti", "Ti", "Ti", "Ti", "Ti", "Ti", "Ti", "Ti", "Ti", "Ti", "Ti", "Ti", "Ti", "Ti", "Ti", "Ti", "Ti", "Ti", "Ti", "Ti", "Ti", "Ti", "Ti", "Ti", "Ti", "Ti", "Ti", "Ti", "Ti", "Ti", "Ti", "Ti", "Ti", "Ti", "Ti", "Ti", "Ti", "Ti", "Ti", "Ti", "Ti", "Ti", "Ti", "Ti", "Ti", "Ti", "Ti", "Ti", "Ti", "Ti", "Ti", "Ti", "Ti", "Ti", "Ti", "Ti", "Ti", "Ti", "Ti", "Ti", "Ti", "Ti", "Ti", "Ti", "Ti", "Ti", "Ti", "Ti", "Ti", "Ti", "Ti", "Ti", "Ti", "Ti", "Ti", "Ti", "Ti", "Ti"], "positions_A": [[-16.77, -22.827, 19.668], [-16.828, -20.612, 21.148], [-15.026, -21.758, 17.912], [-18.801, -19.534, 19.731], [-18.627, -17.271, 21.031], [-16.94, -18.68, 17.98], [-20.641, -16.295, 19.632], [-20.364, -14.017, 20.865], [-18.774, -15.374, 17.848], [-12.963, -23.118, 18.994], [-13.062, -20.861, 20.864], [-11.078, -21.56, 17.847], [-14.923, -19.574, 19.596], [-14.874, -17.326, 20.868], [-13.052, -18.637, 17.86], [-16.704, -16.337, 19.279], [-16.668, -14.122, 20.645], [-15.085, -15.668, 17.197], [-18.362, -12.964, 19.0], [-18.515, -10.978, 20.792], [-16.451, -12.183, 17.123], [-9.225, -22.891, 19.276], [-9.373, -20.742, 21.033], [-7.304, -21.511, 17.985], [-11.223, -19.491, 19.633], [-11.389, -17.267, 20.944], [-9.344, -18.361, 17.99], [-13.091, -16.137, 19.099], [-13.112, -14.104, 20.758], [-11.405, -15.086, 17.222], [-14.828, -13.045, 19.08], [-14.882, -10.97, 20.684], [-12.762, -11.628, 17.209], [-7.498, -19.473, 19.732], [-7.679, -17.24, 21.073], [-5.61, -18.433, 18.124], [-9.698, -16.074, 19.344], [-9.508, -14.013, 20.944], [-7.54, -15.232, 17.99], [-11.345, -13.094, 19.103], [-11.201, -10.963, 20.874], [-9.156, -11.886, 17.862], [-9.278, -9.803, 19.604], [-9.329, -7.629, 21.149], [-7.439, -8.617, 17.916], [-0.035, 0.021, 15.999], [-6.763, -1.59, 15.687], [-2.48, -3.784, 15.836], [1.748, -6.35, 15.691], [-9.062, -5.612, 15.599], [-5.481, -7.674, 16.362], [-0.793, -10.385, 16.166], [-7.349, -12.205, 15.834], [0.346, -2.95, 15.614], [-6.237, -4.542, 15.634], [-1.824, -7.092, 16.07], [2.463, -9.447, 15.95], [-8.57, -8.588, 15.636], [-4.176, -11.126, 16.036], [0.036, -13.664, 15.948], [-6.657, -15.078, 15.615], [1.453, -11.674, 14.457], [-4.91, -13.32, 14.23], [-4.488, -2.84, 14.226], [-0.308, -5.345, 14.235], [-11.078, -4.441, 14.242], [-6.824, -6.896, 14.214], [-2.812, -9.202, 14.454], [-9.172, -10.951, 14.222], [-1.8, -1.588, 14.213], [-8.445, -3.235, 14.159], [-4.129, -5.751, 14.338], [0.121, -8.289, 14.414], [-10.809, -7.325, 14.156], [-6.474, -9.802, 14.335], [-2.152, -12.219, 14.405], [-8.908, -13.901, 14.216], [-0.469, -10.567, 12.808], [-7.04, -12.193, 12.808], [-2.816, -14.632, 12.808], [-2.346, -4.064, 12.808], [3.754, -13.006, 12.808], [-8.917, -5.69, 12.808], [-4.693, -8.129, 12.808], [1.877, -6.503, 12.808], [-0.235, -13.412, 12.808], [-6.805, -15.038, 12.808], [-6.336, -4.471, 12.808], [-2.112, -6.909, 12.808], [0.235, -2.845, 12.808], [-8.682, -8.535, 12.808], [-4.458, -10.974, 12.808], [2.112, -9.348, 12.808], [-2.581, -9.348, 11.347], [-9.152, -10.974, 11.347], [-4.928, -13.412, 11.347], [-4.458, -2.845, 11.347], [1.643, -11.787, 11.347], [-11.029, -4.471, 11.347], [-6.805, -6.909, 11.347], [-0.235, -5.284, 11.347], [-2.346, -12.193, 11.347], [-8.917, -13.819, 11.347], [-8.448, -3.252, 11.347], [-4.224, -5.69, 11.347], [-1.877, -1.626, 11.347], [-10.794, -7.316, 11.347], [-6.57, -9.754, 11.347], [0.0, -8.129, 11.347], [-4.693, -8.129, 9.886], [1.877, -6.503, 9.886], [-7.04, -12.193, 9.886], [-2.816, -14.632, 9.886], [-0.469, -10.567, 9.886], [3.754, -13.006, 9.886], [-8.917, -5.69, 9.886], [-2.346, -4.064, 9.886], [-4.458, -10.974, 9.886], [2.112, -9.348, 9.886], [-6.805, -15.038, 9.886], [-6.336, -4.471, 9.886], [-0.235, -13.412, 9.886], [0.235, -2.845, 9.886], [-8.682, -8.535, 9.886], [-2.112, -6.909, 9.886], [-6.805, -6.909, 8.43], [-0.235, -5.284, 8.43], [-9.152, -10.974, 8.43], [-4.928, -13.412, 8.43], [-2.581, -9.348, 8.43], [1.643, -11.787, 8.43], [-11.029, -4.471, 8.43], [-4.458, -2.845, 8.43], [-6.57, -9.754, 8.43], [0.0, -8.129, 8.43], [-8.917, -13.819, 8.43], [-8.448, -3.252, 8.43], [-2.346, -12.193, 8.43], [-1.877, -1.626, 8.43], [-10.794, -7.316, 8.43], [-4.224, -5.69, 8.43], [-8.917, -5.69, 7.06], [-2.346, -4.064, 7.06], [1.877, -6.503, 7.06], [-7.04, -12.193, 7.06], [-4.693, -8.129, 7.06], [-0.469, -10.567, 7.06], [3.754, -13.006, 7.06], [-2.816, -14.632, 7.06], [-8.682, -8.535, 7.06], [-2.112, -6.909, 7.06], [2.112, -9.348, 7.06], [-6.805, -15.038, 7.06], [-4.458, -10.974, 7.06], [-0.235, -13.412, 7.06], [0.235, -2.845, 7.06], [-6.336, -4.471, 7.06]]}}], "notes_on_the_results": {"notes": ["in the first cell, the contact's top atoms have rearranged, by up to 0.97 Å over the learned potential's relaxation and DFT's, while the slab's underside was held flat, so the barriers and the step in the vacuum level include any change that this makes in the contact", "in the first cell, the atoms of the sheet's lowest plane lie from 1.03 to 1.99 Å over the contact's top plane, and the barriers are means over places that differ by up to 1.10 eV", "in the second cell, the contact's top atoms have rearranged, by up to 0.77 Å over the learned potential's relaxation and DFT's, while the slab's underside was held flat, so the barriers and the step in the vacuum level include any change that this makes in the contact", "in the second cell, the atoms of the sheet's lowest plane lie from 1.27 to 2.27 Å over the contact's top plane, and the barriers are means over places that differ by up to 0.88 eV", "a bond in the sheet has changed by over 10%, so the barriers only say where the free sheet's edges would lie"]}, "run_times": ["starting structure from the learned potential PET-MAD, 2 runs (141 to 157 atoms): 114 to 184 s each on 16 vCPUs (Intel Xeon).", "r²SCAN+rVV10 relaxation in our DFT code, 4 runs (141 to 157 atoms): 2,316 to 5,951 s each on 60 vCPUs (AMD EPYC, Intel Xeon).", "r²SCAN+rVV10 single point in our DFT code, 2 runs (141 to 157 atoms): 242 to 740 s each on 60 vCPUs (AMD EPYC, Intel Xeon).", "r²SCAN+rVV10 single points on the whole and its two parts in our DFT code, 2 runs (141 to 157 atoms): 690 to 814 s each on 60 vCPUs (AMD EPYC, Intel Xeon)."]}